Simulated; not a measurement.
{"formula": "Ca2AlSbO6", "space_group": "P2_1/c", "property": "electric field gradients and quadrupole couplings", "method": {"name": "r²SCAN", "program": "dft", "known_error": "In our tests on 74 crystals, 83 quadrupole couplings of various elements lay typically 10% from the measured ones, and within 25% four times in five, though small ones can be far off."}, "notes": ["The gradients are for atoms at rest. Vzz is the tensor's principal value of largest size. A coupling is the size of eQVzz/h, for the isotope's tabulated quadrupole moment Q (Stone, IAEA, INDC(NDS)-0833, 2021). A site's number counts its element's sites in the structure's order.", "Spin–orbit coupling is left out, which can move the gradients at and beside Sb. In our tests it moved some heavy elements' by next to nothing, and Bi's in Bi₂Se₃ by over half.", "The remaining notes are on the crystal's structure and ground state.", "The gap in r²SCAN is typically 20 to 30% too narrow, by our tests."], "caution": "Some of these results are doubtful; see the notes after them.", "structure": {"cell": {"a": 5.354, "b": 5.417, "c": 9.285, "beta": 125.07}, "sites": [["Ca", "4e", 0.2407, 0.0394, 0.7493], ["Al", "2a", 0, 0, 0], ["Sb", "2d", 0.5, 0, 0.5], ["O", "4e", 0.1662, 0.2148, 0.4601], ["O", "4e", 0.2464, 0.7075, 0.4603], ["O", "4e", 0.322, 0.0185, 0.2457]], "relaxed_in": "r²SCAN", "starting_structure": "a calculated one from the Alexandria database"}, "values": {"sites": {"Ca": {"Vzz_1e21_V_per_m2": -2.32, "asymmetry": 0.55, "isotope": "43Ca", "quadrupole_coupling_size_MHz": 2.29, "highest_NQR_line_MHz": 0.475}, "Al": {"Vzz_1e21_V_per_m2": -0.131, "asymmetry": 0.48, "isotope": "27Al", "quadrupole_coupling_size_MHz": 0.463, "highest_NQR_line_MHz": 0.133}, "Sb": {"Vzz_1e21_V_per_m2": 1.01, "asymmetry": 0.99, "isotope": "121Sb", "quadrupole_coupling_size_MHz": 13.2, "highest_NQR_line_MHz": 3.5}, "O1": {"Vzz_1e21_V_per_m2": 8.94, "asymmetry": 0.09, "isotope": "17O", "quadrupole_coupling_size_MHz": 5.53, "highest_NQR_line_MHz": 1.66}, "O2": {"Vzz_1e21_V_per_m2": 8.98, "asymmetry": 0.08, "isotope": "17O", "quadrupole_coupling_size_MHz": 5.56, "highest_NQR_line_MHz": 1.67}, "O3": {"Vzz_1e21_V_per_m2": 9.02, "asymmetry": 0.03, "isotope": "17O", "quadrupole_coupling_size_MHz": 5.59, "highest_NQR_line_MHz": 1.68}}}, "ground_state": {"method": "r²SCAN", "program": "dft", "energy_above_hull_meV_per_atom": 0, "magnetic_order": "none"}, "notes_on_the_results": {"notes": ["By Löwdin's projections, Sb's p orbital along the axis of Vzz holds 0.60 electrons, and the two across it 0.60 each on average. These counts move charge from anions to cations, so they compare only between sites with like neighbours, and to about 0.03 electron. In our tests an imbalance of under 0.2 electron followed the gradient poorly.", "Where the asymmetry is near 1, Vzz's sign and axis say little."]}, "run_times": {"this_property": ["r²SCAN single point with electric field gradients (20 atoms, 200 k-points): 7 s on 16 vCPUs (AMD EPYC).", "r²SCAN single point (20 atoms, 200 k-points): 11 s on 16 vCPUs (AMD EPYC).", "Together these used 4.8 vCPU-minutes."]}}